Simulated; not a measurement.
{"formula": "Sc10Ge6C", "space_group": "P-31m", "property": "optical response and colour of a metal", "method": {"name": "r²SCAN", "program": "dft", "known_error": "In our tests on 21 metals, its reflectance near 633 nm missed the measured one by 4 percentage points in the median, but by 19 to 28 in copper, TiN and AuAl₂, and in an earlier test by 38 in VN."}, "notes": ["The spectrum is that of independent particles, without local fields or spin–orbit coupling. The free electrons' damping isn't calculated, but taken as 0.1 eV. The transitions between bands are smeared by 0.1 eV, and their lifetimes, which would smooth peaks and dips, are left out.", "A reflectance is a flat surface's at normal incidence, and the colour is that of its mirror reflection in daylight. They and ε are means over polarisations. The film is free-standing and has that mean ε, and the sunlight is AM1.5G. The sphere is far smaller than the wavelength, and a value for a range is a mean over photon energy.", "The lowest plasmon is taken as the first energy at which ε₁ rises through zero with an ε₂ under 2, or under 5 if that zero is sharp. The strongest peak of energy loss can lie far higher. Over 8 eV ε₁ often grazes zero, so the plasmon can be many eV wide, and another zero could have counted. Its energy hasn't been tested against measurement."], "structure": {"cell": {"a": 7.945, "c": 5.927}, "sites": [["Sc", "2c", "1/3", "2/3", 0], ["Sc", "2d", "1/3", "2/3", 0.5], ["Sc", "6k", 0.232, 0, 0.2276], ["Ge", "6k", 0.3988, 0, 0.7515], ["C", "1a", 0, 0, 0]], "relaxed_in": "r²SCAN", "starting_structure": "a guess, made by putting other elements into another crystal's structure, and relaxing or resizing it with learned potentials"}, "values": {"unscreened_plasma_energy_of_free_electrons_eV": 1.81, "least_unscreened_plasma_energy_over_polarisations_eV": 1.59, "polarisation_of_plasmon_and_onset": "along c", "lowest_plasmon_eV": 15.82, "interband_onset_eV": null, "reflectance_percent": {"450 nm": 46, "550 nm": 47, "633 nm": 46, "650 nm": 46}, "permittivity_at_633_nm": {"ε1": 6.0, "ε2": 16}, "interband_ε2": {"0.5 eV": 25, "0.75 eV": 23, "1 eV": 23, "1.25 eV": 24, "1.5 eV": 22, "2 eV": 16, "3 eV": 13, "5 eV": 10}, "colour_CIELAB": {"L*": 74, "a*": -1, "b*": 0, "C*": 2}, "sunlight_absorbed_by_an_opaque_piece_percent": 52, "daylight_through_a_10_nm_film_percent": 27, "width_of_hyperbolic_range_eV": 0.0, "absorption_of_a_small_sphere_in_water_um2_per_um3": {"400 to 700 nm": 14, "700 to 1350 nm": 5.1}, "mean_interband_ε2_from_800_to_2500_nm": 23}, "ground_state": {"method": "r²SCAN", "program": "dft", "energy_above_hull_meV_per_atom": 0, "magnetic_order": "none"}, "notes_on_the_results": {"notes": ["The free electrons' plasma energy is 1.81 eV (1.6 across c and 2.2 along c). The plasmon is given for light polarised along c, where the crystal conducts best. That polarisation's ε₁ first rises through zero at 0.36 eV, but with an ε₂ of 20 that is too damped to count as a plasmon. The lowest zero that is sharp, or has little loss, is the plasmon at 15.82 eV.", "For light polarised along c, the ε₂ of the transitions between bands is already over 1 at 0.3 eV, the lowest energy that is looked at, so no onset is given. A clear window, in which it stays under 1 just above the plasmon, is looked for only where the plasmon lies under 5 eV.", "At 633 nm, depending on the polarisation, it reflects 44% across c and 50% along c, a contrast of 6 points.", "The absorption of a small sphere of it in water has no strong, clear peak between 0.5 and 5 eV, but rises to 44 μm² per μm³ by 5 eV. The sphere's plasmon needs ε₁ near −3.5 and a small ε₂.", "From 4.34 eV to 5.30 eV, ε₁ is negative for one polarisation and positive for another, and that is the widest of several such stretches. But to count as hyperbolic it has to be larger in size than ε₂ in both, and no such range is 0.05 eV wide. Within that stretch it comes nearest at 5.11 eV, where ε is 1.8 + 11i across c and −1.6 + 9.9i along c."]}, "run_times": {"this_property": ["r²SCAN single point with independent-particle optics (17 atoms, 288 k-points, 245 bands, k·p interpolation between the k-points): 55 s on 16 vCPUs (AMD EPYC)."]}}